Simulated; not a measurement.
{"formula": "C14H14Cl2N2O4Zn", "space_group": "C2/c", "property": "band gap", "method": {"name": "HSE06, without phonons or spin–orbit coupling, but for the values that name the coupling", "program": "dft", "known_error": "In our tests on crystals of molecules or rare-gas atoms, HSE06's gap was 2 to 4.6 eV narrower than our G₀W₀'s and 3.8 narrower than one measured band gap, though 0.3 above one edge of absorption."}, "notes": ["Coordinates of k are in the reciprocal axes of the conventional cell."], "values": {"band_gap_eV": 4.07, "gap_type": "indirect", "valence_top_at": "zone-boundary point k = (0.5, 0.5, 0)", "conduction_bottom_at": "Γ", "least_direct_gap_eV": 4.63, "least_direct_gap_at": "Γ", "band_gap_with_spin_orbit_eV": 4.07}, "structure": {"cell": {"a": 30.476, "b": 4.667, "c": 11.316, "beta": 97.67}, "sites": [["N", "8f", 0.0492, 0.1904, 0.3452], ["H", "8f", 0.0376, 0.2618, 0.4209], ["H", "8f", 0.0546, 0.3652, 0.2947], ["H", "8f", 0.0633, 0.1831, 0.0213], ["H", "8f", 0.1204, 0.1878, 0.2306], ["H", "8f", 0.1301, 0.4921, 0.0688], ["H", "8f", 0.1867, 0.1201, 0.7781], ["H", "8f", 0.2426, 0.1239, 0.5823], ["Zn", "4e", 0, 0.9567, 0.25], ["C", "8f", 0.0884, 0.0227, 0.3745], ["C", "8f", 0.0906, 0.1687, 0.9695], ["C", "8f", 0.1228, 0.04, 0.3051], ["C", "8f", 0.1278, 0.3391, 0.9962], ["C", "8f", 0.1599, 0.1317, 0.8318], ["C", "8f", 0.1626, 0.3207, 0.9282], ["C", "8f", 0.2014, 0.4931, 0.4604], ["O", "8f", 0.2036, 0.3291, 0.5466], ["O", "8f", 0.2324, 0.5156, 0.3907], ["Cl", "8f", 0.0323, 0.3286, 0.6269]], "relaxed_in": "r²SCAN+rVV10", "starting_structure": "a measured one from the Crystallography Open Database"}, "ground_state": {"method": "r²SCAN+rVV10", "program": "dft", "energy_above_hull_meV_per_atom": 160, "band_gap_eV": 3.31, "magnetic_order": "none"}, "notes_on_the_results": {"notes": ["Spin–orbit coupling doesn't change the gap in r²SCAN on this structure, and so is taken not to change HSE06's."]}, "run_times": {"this_property": ["HSE06 single point with band energies (74 atoms, 10 k-points, bands at 7 k-points): 57 s on 32 vCPUs (Intel Xeon).", "r²SCAN single point, 2 runs (74 atoms): 9 s (15 k-points) and 38 s (60 k-points) on 16 vCPUs (Intel Xeon).", "r²SCAN single point with band energies, 2 runs (74 atoms, 15 k-points): 37 s (bands at 40 k-points) and 86 s (bands at 46 k-points) on 16 vCPUs (Intel Xeon).", "r²SCAN+SOC single point with band energies (74 atoms, 15 k-points, with a search for the band edges over many further k-points): 87 s on 16 vCPUs (Intel Xeon).", "Together these used 99 vCPU-minutes.", "Of these, the runs added for a study of the band edges with spin–orbit coupling (methods run: r²SCAN, r²SCAN+SOC) used 69 vCPU-minutes.", "A calculation may also rest on runs that weren't added for it."]}}